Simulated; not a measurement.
{"formula": "ScZrTi2N4", "space_group": "P2/m", "property": "relaxed structure and formation energy", "method": {"name": "r²SCAN", "program": "dft", "known_error": "On compounds other than oxides and halides in our tests, it missed measured formation enthalpies by 0.06 eV per atom and volumes by 1.6% on average. Its competing phases and elements may have used any of our builds. Put on one zero, their energies agreed within 0.13 meV per atom in nine of ten, but about one magnetic run in fifty ended in another state."}, "notes": ["A learned potential took the relaxation's first steps, and DFT finished it. No distortion of lower symmetry was looked for, except any that an order of spins or orbitals brings, so the crystal may be unstable against one.", "The hull is built from a list of measured and predicted phases of these elements, in the same method. Most of those were relaxed by a learned potential and then loosely by DFT, which in a few left the potential's cell as it was.", "In our tests the cohesive energies of 22 transition metals missed by 0.4 eV per atom on average, and a compound carries its elements' errors in proportion.", "The states at the Fermi level are averaged over about 0.1 eV.", "A label such as Ti1 counts that element's sites, in the structure's order.", "Our list of phases has no other structure of this formula, so none was compared."], "values": {"formation_energy_eV_per_atom": -1.983, "energy_above_hull_meV_per_atom": 42, "cohesive_energy_eV_per_atom": 6.76, "band_gap_eV": 0.0, "states_at_fermi_level_per_eV_per_atom": 0.37, "unenhanced_sommerfeld_coefficient_mJ_per_K2_per_mol_of_atoms": 0.88, "density_g_per_cm3": 5.66, "volume_Å3_per_atom": 10.55, "magnetic_order": "none", "dimensions_of_bonding": 3, "is_polar": false, "nearest_neighbours_Å": {"Ti–N": 2.15, "Sc–N": 2.22, "Zr–N": 2.24}, "neighbours": {"Sc": "6 N (2 at 2.22 and 4 at 2.23 Å), 6 Ti at 3.10 Å, 4 Zr at 3.10 Å and 2 Sc at 3.10 Å [ScN₆ octahedron]", "Zr": "6 N at 2.24 Å, 6 Ti at 3.10 Å, 4 Sc at 3.10 Å and 2 Zr at 3.10 Å [ZrN₆ octahedron]", "Ti1": "6 N at 2.15 Å, 4 Sc at 3.10 Å, 6 Ti at 3.10 Å and 2 Zr at 3.10 Å [TiN₆ octahedron]", "Ti2": "6 N at 2.16 Å, 4 Zr at 3.10 Å, 6 Ti at 3.10 Å and 2 Sc at 3.10 Å [TiN₆ octahedron]", "N1": "3 Ti (2 at 2.15 and 1 at 2.16 Å), 1 Sc at 2.22 Å and 2 Zr at 2.24 Å", "N2": "3 Ti (1 at 2.15 and 2 at 2.16 Å), 2 Sc at 2.23 Å and 1 Zr at 2.24 Å"}, "lowest_mixture_of_other_formulas": [{"formula": "TiN", "space_group": "Fm-3m", "share_of_atoms": 0.5, "formation_energy_eV_per_atom": -1.943, "structure_is_from": "the Materials Project"}, {"formula": "ScZrN2", "space_group": "P4/mmm", "share_of_atoms": 0.5, "formation_energy_eV_per_atom": -2.106, "structure_is_from": "OQMD"}], "energy_above_that_mixture_meV_per_atom": 42}, "structure": {"cell": {"a": 5.366, "b": 3.103, "c": 5.374, "beta": 109.4}, "sites": [["Sc", "1a", 0, 0, 0], ["Zr", "1f", 0, 0.5, 0.5], ["Ti", "1e", 0.5, 0.5, 0], ["Ti", "1g", 0.5, 0, 0.5], ["N", "2m", 0.2643, 0, 0.757], ["N", "2n", 0.2632, 0.5, 0.2528]], "relaxed_in": "r²SCAN", "before_relaxation": {"source": "a calculated one from the Alexandria database", "space_group": "P2/m", "cell": {"a": 5.398, "b": 3.112, "c": 5.408, "beta": 109.33}, "sites": [["Sc", "1a", 0, 0, 0], ["Zr", "1f", 0, 0.5, 0.5], ["Ti", "1e", 0.5, 0.5, 0], ["Ti", "1g", 0.5, 0, 0.5], ["N", "2m", 0.2652, 0, 0.7584], ["N", "2n", 0.2638, 0.5, 0.2521]]}}, "notes_on_the_results": {"notes": ["Through its 6 N, Sc shares edges with 2 Sc, 4 Zr and 6 Ti, and corners with 6 Ti. Through its 6 N, Zr shares edges with 4 Sc, 2 Zr and 6 Ti, and corners with 6 Ti. Through its 6 N, Ti1 shares edges with 4 Sc, 2 Zr and 6 Ti, and corners with 6 Zr. Through its 6 N, Ti2 shares edges with 2 Sc, 4 Zr and 6 Ti, and corners with 6 Sc.", "The formation energy is relative to hcp Sc (ferromagnetic in r²SCAN, unlike the real metal; the moments lower that metal by about 40 meV per Sc atom), ω-Zr (lower in r²SCAN than its usual form), ω-Ti (lower in r²SCAN than its usual form) and N₂ molecules.", "No lower state came from starting with parallel or opposed spins."]}, "run_times": {"relaxation_and_ground_state": ["The learned potential PET-MAD, first guess at the structure, which DFT may not use (8 atoms): 12 s on 4 vCPUs (AMD EPYC).", "r²SCAN single point, 8 runs (8 atoms): from 9 s (384 k-points, light settings) to 19 s (384 k-points, spin-polarised, light settings) on 4 vCPUs (AMD EPYC), summing to 1.8 min.", "r²SCAN single point, 5 runs: from 12 s (16 atoms, 210 k-points, spin-polarised, light settings) to 16 s (16 atoms, 192 k-points, spin-polarised, light settings) on 16 vCPUs (AMD EPYC), summing to 68 s.", "r²SCAN relaxation, 2 runs (8 atoms): 10 s (420 k-points, 5 steps) and 15 s (1,008 k-points, 4 steps) on 16 vCPUs (AMD EPYC).", "r²SCAN single point with band energies (8 atoms, 540 k-points, bands at 694 k-points): 13 s on 16 vCPUs (AMD EPYC).", "Together these used 36 vCPU-minutes."]}}